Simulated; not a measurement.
{"material": "amorphous As₂₉Sb₁₀In₉Se₅₂", "nominal_atomic_percent": {"As": 29.0, "In": 9.0, "Sb": 10.0, "Se": 52.0}, "how_its_cells_were_made": "A learned potential (a NEP) cooled 6 melts of about 100 atoms (starting temperature 1200 K) at 0.7 K/ps, under 0.3 GPa, and another, PET-MAD, annealed them. VASP, in r²SCAN+rVV10 without spin, then relaxed each glass's atoms and volume at 0 K. The melts were cooled under a load, which was chosen to bring six trial glasses near their measured densities. So fast a quench leaves more disorder than a real glass has, and the composition may really crystallise or unmix.", "cells": 6, "density": {"method": "The volume that VASP's r²SCAN+rVV10 gave after the learned potential's quench.", "known_error": "It was about 4% under the measured density in 32 chalcogenide glasses and films.", "g_per_cm3": 4.91}, "thermal_conductivity": {"method": "Calculated by the harmonic theory of Allen and Feldman, in r²SCAN+rVV10 without spin, by our plane-wave PAW DFT code. That relaxed each cell's atoms again at its volume, to 0.003 eV/Å, and found its force constants by perturbation theory, at 300 eV and Γ. They were interpolated to 4×4×4 wavevectors, with the long-ranged forces of the Born charges. A mode's diffusivity sums its couplings to the others by the heat flux, and we gave that sum's delta function a Gaussian's standard deviation of 0.38 to 0.39 meV, which is four spacings of the lower half of the modes. The modes have Bose–Einstein statistics, and the structure is frozen at every temperature. Anharmonicity, the long free paths of sound waves, any electrons' heat and a film's interfaces are left out.", "known_error": "It usually reads low, and it failed its check on changes. For about 35 chalcogenide glasses and films at room temperature, it gave a median of about 0.75 of the measured value, and 0.6 to 1.15 for eight in ten. Most bulk selenides read about 0.7, as did Ge₂Sb₂Te₅, the best-measured film, while one laboratory's films and two Te-rich glasses mostly read high. It followed the changes among bulk Ge–Ga–Se glasses, but among like tellurides it did worse than assuming none. Other temperatures are unchecked, and many such glasses soften or crystallise below 600 K.", "numerical_tests": "In tests on about ten chalcogenide cells, another k-point moved the value at 300 K by up to 4%, and the recommended 500 eV by about 1% at most. Leaving out the Born charges' forces lowered it by 2 to 6%. VASP's force constants, with our own sum, gave 7% more in one cell. Twice the atoms moved GeSe₂'s by −1 ± 3%.", "cautions": ["Some of these results are doubtful; see the notes after them."], "at_300_k_w_per_m_k": 0.157, "its_standard_error_over_the_cells": 0.004, "by_cell_at_300_k_w_per_m_k": {"1": 0.154, "2": 0.17, "3": 0.162, "4": 0.146, "5": 0.145, "6": 0.163}, "thermal_diffusivity_at_300_k_mm2_per_s": 0.114, "by_temperature_w_per_m_k": {"100 K": 0.141, "150 K": 0.15, "200 K": 0.154, "250 K": 0.156, "300 K": 0.157, "400 K": 0.158, "500 K": 0.158, "600 K": 0.159}, "notes_on_the_results": {"cautions": ["In cell 2, some interpolated modes away from Γ are imaginary, and are left out."]}}, "minimum_thermal_conductivity": {"method": "Cahill and Pohl's formula, for comparison, with the speeds of sound from Voigt's averages of VASP's r²SCAN+rVV10 elastic constants. For those a learned potential proposed how the ions follow a strain.", "known_error": "It reads high. For about 35 chalcogenides, the value at 300 K was a median 1.3 times the measured one, and 1.1 to 2.1 for eight in ten. Such cells' Young's moduli average about 14% under the measured ones, so the speeds are probably a little low.", "longitudinal_and_transverse_speeds_km_per_s": [2.36, 1.27], "at_300_k_w_per_m_k": 0.29, "at_high_temperature_w_per_m_k": 0.29}, "thermodynamics": {"method": "Our harmonic sums over the same r²SCAN+rVV10 modes of our DFT code, at constant volume.", "known_error": "They weren't checked against measurements. They leave out anharmonicity, expansion, the glass transition and the configurational entropy.", "heat_capacity_j_per_g_k": {"100 K": 0.212, "150 K": 0.249, "200 K": 0.266, "250 K": 0.275, "300 K": 0.28, "400 K": 0.285, "500 K": 0.288, "600 K": 0.289}, "vibrational_entropy_at_300_k_j_per_k_and_mole_of_atoms": 42.4, "zero_point_energy_mev_per_atom": 24.6}, "vibrations": {"method": "Our sums over the same harmonic r²SCAN+rVV10 modes and Allen–Feldman diffusivities of our DFT code, with the cells pooled. A participation ratio is 1 where all atoms share a mode's energy equally.", "known_error": "They weren't checked against measurements. In four cells of various glasses, VASP's wavenumbers agreed within about 5 cm⁻¹ (root mean square). So small a cell describes the lowest band poorly, and overstates a localised mode's participation ratio.", "columns": ["per cent of the modes", "their mean diffusivity in mm²/s", "per cent of the conductivity at 300 K", "their mean participation ratio at Γ", "per cent of the infrared intensity at Γ, by the Born charges of every cell"], "by_wavenumber_per_cm": {"0 to 20": [2.4, 0.459, 10.2, 0.35, 0.3], "20 to 40": [8.7, 0.294, 23.5, 0.47, 2.0], "40 to 60": [11.3, 0.206, 21.2, 0.46, 2.9], "60 to 80": [10.9, 0.15, 14.9, 0.45, 5.0], "80 to 100": [9.9, 0.109, 9.8, 0.4, 6.1], "100 to 120": [7.5, 0.076, 5.1, 0.32, 5.7], "120 to 140": [5.4, 0.047, 2.3, 0.23, 5.9], "140 to 160": [4.8, 0.039, 1.6, 0.17, 9.3], "160 to 180": [5.6, 0.044, 2.2, 0.17, 13.9], "180 to 200": [6.5, 0.044, 2.4, 0.18, 15.2], "200 to 220": [7.9, 0.043, 2.8, 0.19, 14.5], "220 to 240": [8.2, 0.033, 2.2, 0.18, 9.7], "240 to 260": [7.2, 0.023, 1.3, 0.12, 6.2], "260 to 280": [3.3, 0.011, 0.3, 0.07, 3.0], "280 to 300": [0.2, 0.001, 0.0, 0.02, 0.2]}}, "dielectric_response": {"method": "Perturbation theory in r²SCAN+rVV10 by our DFT code, on one shifted k-point, with the ions' part from the harmonic modes at Γ. One soft mode can dominate that part in a cell, so these are medians over every cell.", "known_error": "These weren't checked against measurements, and defect levels in a quenched cell's gap can inflate them. In 99 chalcogenide cells the electronic constant was a median 6% above that of a method in VASP, and the static one 9%. In cells 1, 2, 3, 4 and 6, the program warned that the k-points may be too few for this response.", "electronic_dielectric_constant": 9.57, "static_dielectric_constant": 18.8, "mean_born_charges_e": {"As": 1.11, "In": 3.19, "Sb": 2.89, "Se": -1.74}}, "run_times": ["r²SCAN+rVV10 relaxation, perturbation theory with a field and Allen–Feldman sums in our DFT code, 6 runs (100 atoms): 977 to 1,386 s each on 16 vCPUs (AMD EPYC)."]}